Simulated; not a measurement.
{"formula": "Zr4P3S", "space_group": "R-3m", "property": "optical response and colour of a metal", "method": {"name": "r²SCAN", "program": "our DFT code", "known_error": "In our tests on 21 metals, its reflectance near 633 nm missed the measured one by 4 percentage points in the median, but by 19 to 28 in copper, TiN and AuAl₂, and in an earlier test by 38 in VN."}, "notes": ["The spectrum is that of independent particles, without local fields or spin–orbit coupling. The free electrons' damping isn't calculated, but taken as 0.1 eV. The transitions between bands are smeared by 0.1 eV, and their lifetimes, which would smooth peaks and dips, are left out.", "A reflectance is a flat surface's at normal incidence, and the colour is that of its mirror reflection in daylight. They and ε are means over polarisations. The film is free-standing and has that mean ε, and the sunlight is AM1.5G. The sphere is far smaller than the wavelength, and a value for a range is a mean over photon energy.", "The lowest plasmon is taken as the first energy at which ε₁ rises through zero with an ε₂ under 2, or under 5 if that zero is sharp. The strongest peak of energy loss can lie far higher. Over 8 eV ε₁ often grazes zero, so the plasmon can be many eV wide, and another zero could have counted. Its energy hasn't been tested against measurement."], "structure": {"cell": {"a": 3.734, "c": 36.886}, "sites": [["Zr", "6c", 0, 0, 0.1205], ["Zr", "6c", 0, 0, 0.3772], ["P", "3a", 0, 0, 0], ["P", "6c", 0, 0, 0.2503], ["S", "3b", 0, 0, 0.5]], "relaxed_in": "r²SCAN", "starting_structure": "a calculated one from the Alexandria database"}, "values": {"unscreened_plasma_energy_of_free_electrons_eV": 5.02, "least_unscreened_plasma_energy_over_polarisations_eV": 3.24, "polarisation_of_plasmon_and_onset": "across c", "lowest_plasmon_eV": 19.1, "interband_onset_eV": null, "reflectance_percent": {"450 nm": 39, "550 nm": 47, "633 nm": 57, "650 nm": 60}, "permittivity_at_633_nm": {"ε1": -6.0, "ε2": 11}, "interband_ε2": {"0.5 eV": 44, "0.75 eV": 26, "1 eV": 22, "1.25 eV": 25, "1.5 eV": 26, "2 eV": 10, "3 eV": 9.0, "5 eV": 8.6}, "plasmonic_quality_−ε1/ε2_at_633_nm": 0.55, "colour_CIELAB": {"L*": 75, "a*": 5, "b*": 10, "C*": 11}, "sunlight_absorbed_by_an_opaque_piece_percent": 39, "daylight_through_a_10_nm_film_percent": 41, "width_of_hyperbolic_range_eV": 0.0, "absorption_of_a_small_sphere_in_water_um2_per_um3": {"400 to 700 nm": 24, "700 to 1350 nm": 4.9}, "mean_interband_ε2_from_800_to_2500_nm": 27}, "ground_state": {"method": "r²SCAN", "program": "our DFT code", "energy_above_hull_meV_per_atom": 83, "magnetic_order": "none"}, "repeats": [{"of": "a metal's optical spectrum", "report": ["Where the record gives no value, any figure that this repeat has for it isn't a value either.", "Optical spectrum by independent particles, in VASP with r²SCAN, on the structure that r²SCAN relaxed in our DFT code, without local fields or spin–orbit coupling. It takes from our DFT code what the highest bands add to ε₁. The free electrons' damping isn't calculated, but taken as 0.1 eV. VASP smears the transitions by 0.25 eV, against 0.1 in our DFT code, so more of the lowest ones' absorption can show at 0.5 eV.", "The free electrons' plasma energy is 4.70 eV (5.4 across c and 2.9 along c). The plasmon is given for light polarised across c, where the crystal conducts best. That polarisation's ε₁ first rises through zero at 2.50 eV, but with an ε₂ of 8.0 that is too damped to count as a plasmon. The lowest zero that is sharp, or has little loss, is the plasmon at 19.14 eV.", "The transitions between bands give a mean ε₂ of 67 at 0.5 eV, 23 at 1 eV, 11 at 2 eV, 8.9 at 3 eV and 8.5 at 5 eV. For light polarised across c, their ε₂ is already over 1 at 0.3 eV, the lowest energy that is looked at, so no onset is given. A clear window, in which it stays under 1 just above the plasmon, is looked for only where the plasmon lies under 5 eV.", "At 633 nm (1.96 eV) the mean ε is −6.4 + 11i, so that −ε₁/ε₂ is 0.55, and a flat surface reflects 58%, as a mean over polarisations. By axis it reflects 56% across c and 63% along c, a contrast of 8 points by the unrounded values.", "It reflects 39% at 450 nm, 47% at 550 nm and 61% at 650 nm. In daylight that is a lightness L* of 75, with a* = 5 (red is positive and green negative) and b* = 11 (yellow is positive and blue negative), for a chroma of 12.", "An opaque piece absorbs 39% of sunlight (AM1.5G), and a free film 10 nm thick, with its ε averaged over directions, would pass 40% of daylight.", "A sphere of it in water, far smaller than the wavelength, has a cross-section for absorption, in μm² for each μm³, of 24 from 400 to 700 nm and 5.1 from 700 to 1350 nm, as means over photon energy. It has no strong, clear peak between 0.5 and 5 eV. The sphere's plasmon needs ε₁ near −3.5 and a small ε₂.", "From 800 to 2500 nm the transitions between bands give a mean ε₂ of 29. Within that range their ε₂ is 67 at 0.5 eV, 29 at 0.75 eV, 23 at 1 eV, 24 at 1.25 eV and 23 at 1.5 eV.", "From 0.72 eV to 1.45 eV, ε₁ is negative for one polarisation and positive for another, and that is the widest of several such stretches. But to count as hyperbolic it has to be larger in size than ε₂ in both, and no such range is 0.05 eV wide. Within that stretch it comes nearest at 1.04 eV, where ε is −33 + 22i across c and 20 + 30i along c.", "These values are from the mean of the spectra on several k-meshes, whose plasma energies are 4.5, 4.8 and 4.8 eV."]}], "notes_on_the_results": {"notes": ["The free electrons' plasma energy is 5.02 eV (5.7 across c and 3.2 along c). The plasmon is given for light polarised across c, where the crystal conducts best. That polarisation's ε₁ first rises through zero at 2.44 eV, but with an ε₂ of 7.6 that is too damped to count as a plasmon. The lowest zero that is sharp, or has little loss, is the plasmon at 19.10 eV.", "Up to 8 eV, the mean ε₂ of the transitions between bands has local peaks of 31 at 1.4 eV and 9.4 at 5.8 eV. For light polarised across c, the ε₂ of the transitions between bands is already over 1 at 0.3 eV, the lowest energy that is looked at, so no onset is given. A clear window, in which it stays under 1 just above the plasmon, is looked for only where the plasmon lies under 5 eV.", "At 633 nm, depending on the polarisation, it reflects 54% across c and 63% along c, a contrast of 10 points by the unrounded values.", "The absorption of a small sphere of it in water has no strong, clear peak between 0.5 and 5 eV. The sphere's plasmon needs ε₁ near −3.5 and a small ε₂.", "From 0.69 eV to 1.42 eV, ε₁ is negative for one polarisation and positive for another, and that is the widest of several such stretches. But to count as hyperbolic it has to be larger in size than ε₂ in both, and no such range is 0.05 eV wide. Within that stretch it comes nearest at 1.08 eV, where ε is −30 + 19i across c and 24 + 30i along c."]}, "run_times": {"this_property": ["Our DFT code, r²SCAN single point with independent-particle optics (8 atoms, 432 k-points, 103 bands, k·p interpolation between the k-points): 72 s on 4 vCPUs (Intel Xeon)."]}}